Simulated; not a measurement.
{"subject": "Segregation of Mo in place of Co to the Σ5 (310)[001] symmetric tilt boundary of CoSi2 (fluorite)", "series": ["Guests in place of Co at the Σ5 (310)[001] symmetric tilt boundary of CoSi2 (fluorite), in which the guest changes", "Mo in place of Co at the grain boundaries of CoSi2 (fluorite), in which the boundary changes"], "method": "Plane-wave PAW r²SCAN, at a cutoff of 510 eV, with no spin–orbit coupling, zero-point energy or entropy. The periodic cell has 174 sites and one guest for every 0.89 nm² of the boundary, 8.4 Å from its images. Its size is fixed, and its second boundary, whose atoms are held, is 12.4 Å away. The learned potential PET-MAD proposed forms at the boundary from 78 starts. r²SCAN relaxed 9 of those forms, mostly the likeliest to be lowest. The perfect crystal, in a cell of 96 sites, was searched likewise. Throughout, the perfect crystal included, the guest replaces one Co atom. It may prefer another sort of site, which isn't compared here. A guest beside a vacancy wasn't tried, and a large one may lie lower there. Relaxations ran to 0.015 eV/Å, looser than the program's default, on 4 k-points with a Gaussian smearing of 0.25 eV. Each energy is a single point on 26 k-points, at a smearing of 0.15 eV, with a search for lower electronic states, extrapolated to no smearing. In those the program solves a few k-points and interpolates to the rest, which isn't its default, and the search's trials take a coarser mesh. The other cells' meshes are about as dense. The other methods are such single points on r²SCAN's lowest structures, scaled to their own volume of CoSi2: PBEsol (390 eV, lengths × 0.9993) and RPBE (390 eV, lengths × 1.0144). Neighbours are an element's atoms up to 1.25 times as far as its nearest. A segregation energy is a form's energy less that of the guest's lowest form in the perfect crystal, so a negative one means that the boundary binds it. Whether the guest would dissolve or precipitate isn't tested.", "known_errors": "In our tests on 6 cases in conducting compounds, twice the area moved the lowest segregation energy by 0.03 eV on average (3% of the mean size, and at most 0.05 eV), and the change in the work of separation by 0.02 eV on average (2% of the mean size, and at most 0.03 eV). Harder searches on other potentials found a form over 0.05 eV lower, in the bulk or at the boundary, in 1 of 20 random cases, and on the faces in 1 of 20. The wider cells were of NiAl, RuAl and TiN, the searches were in those, ZrN and TaN, and neither had a silicide or an antisite. ", "lab_check": "Too few measurements could be compared to pass or fail our segregation energies in conducting compounds. Against the only one, a loosely measured free energy in NiAl, r²SCAN bound the guest too strongly, by 438% of the measured size.", "clean_boundary": {"method": "r²SCAN", "crystal": "fluorite", "sigma": 5, "disorientation_deg": 36.87, "energy_J_m2": 1.29, "excess_volume_A": 0.22, "work_of_separation_J_m2": 3.41, "roomiest_hole_radius_A": 2.49, "roomiest_hole_radius_in_the_bulk_A": 2.3, "repeat_in_coincidence_cells": 2, "found_by": "A search of 6,984 trials on interatomic potentials, ranked by the learned PET-MAD, varied the grains' slide, the boundary's number of atoms and its repeat, at the crystal's composition. r²SCAN relaxed the lowest candidates, and this is the lowest of those that ended soundly, or the simplest that ties with it. Another form lies within 3% of its energy."}, "doubts": ["Some of these results are doubtful; see the notes after them."], "in_the_perfect_crystal": [{"form": "off its site, with one Co site left empty 2.5 Å away", "r²SCAN": {"site_without_the_guest": {"neighbours": "8 Si at a mean 2.30 Å", "Voronoi_volume_A3": 10.6}, "guest_off_that_site_A": 2.53, "guest_to_neighbours_A": {"Si": [2.39, 2.4, 2.4, 2.4, 2.52, 2.52, 2.52, 2.52], "Co": [2.69, 2.69, 2.69, 2.69, 2.72]}, "guest_Voronoi_volume_A3": 11.4, "largest_move_of_the_host_A": 0.19, "guest_Bader_charge_e": 0.11, "guest_Hirshfeld_moment_muB": 0.0}, "PBEsol": {"guest_Hirshfeld_moment_muB": 0.0}, "RPBE": {"guest_Hirshfeld_moment_muB": 0.0}}], "at_the_boundary": [{"form": "in place of Co, on the plane (the roomiest site)", "such_places_per_nm2": 1.12, "note": "The guest has parted from the site that it emptied or the atom that it pushed out, so this is two defects.", "r²SCAN": {"site_without_the_guest": {"neighbours": "6 Si at a mean 2.31 Å and 3 Co at a mean 2.86 Å", "Voronoi_volume_A3": 12.8}, "guest_off_that_site_A": 3.06, "guest_to_neighbours_A": {"Si": [2.53, 2.54, 2.56, 2.56, 2.56, 2.58, 2.6, 2.61, 2.68], "Co": [2.75, 2.81, 2.82, 2.83, 2.88]}, "guest_Voronoi_volume_A3": 12.8, "largest_move_of_the_host_A": 0.25, "guest_Bader_charge_e": 0.5, "guest_Hirshfeld_moment_muB": 0.0, "segregation_energy_eV": -2.52}}, {"form": "off its site, 1.5 Å from the plane, with one Co site (the roomiest) left empty 2.1 Å away", "such_places_per_nm2": 1.12, "r²SCAN": {"site_without_the_guest": {"neighbours": "6 Si at a mean 2.31 Å and 3 Co at a mean 2.86 Å", "Voronoi_volume_A3": 12.8}, "guest_off_that_site_A": 2.12, "guest_to_neighbours_A": {"Si": [2.47, 2.51, 2.54, 2.55, 2.55, 2.55, 2.63, 2.83, 2.91], "Co": [2.78, 2.81, 2.91, 2.97, 3.05]}, "guest_Voronoi_volume_A3": 13.4, "largest_move_of_the_host_A": 0.3, "guest_Bader_charge_e": 0.36, "guest_Hirshfeld_moment_muB": 0.0, "segregation_energy_eV": -2.14}, "PBEsol": {"guest_Hirshfeld_moment_muB": 0.0}, "RPBE": {"guest_Hirshfeld_moment_muB": 0.0}}, {"form": "in place of Co, on the plane", "such_places_per_nm2": 1.12, "r²SCAN": {"site_without_the_guest": {"neighbours": "9 Si at a mean 2.47 Å", "Voronoi_volume_A3": 12.7}, "guest_to_neighbours_A": {"Si": [2.43, 2.48, 2.5, 2.58, 2.59, 2.62, 2.65, 2.68, 2.69]}, "guest_Voronoi_volume_A3": 14.4, "largest_move_of_the_host_A": 0.25, "guest_Bader_charge_e": 0.16, "guest_Hirshfeld_moment_muB": 0.0, "segregation_energy_eV": -1.63}}, {"form": "in place of Co, 0.2 Å from the plane", "such_places_per_nm2": 1.12, "r²SCAN": {"site_without_the_guest": {"neighbours": "6 Si at a mean 2.44 Å and 4 Co at a mean 2.58 Å", "Voronoi_volume_A3": 12.4}, "guest_to_neighbours_A": {"Si": [2.42, 2.43, 2.55, 2.62, 2.66, 2.89, 3.02], "Co": [2.51, 2.6, 2.61, 2.63]}, "guest_Voronoi_volume_A3": 14.1, "largest_move_of_the_host_A": 0.24, "guest_Bader_charge_e": 0.51, "guest_Hirshfeld_moment_muB": 0.39, "segregation_energy_eV": -1.61}}, {"form": "off its site, on the plane, with one Co site left empty 2.9 Å away", "such_places_per_nm2": 1.12, "r²SCAN": {"site_without_the_guest": {"neighbours": "7 Si at a mean 2.35 Å and 2 Co at a mean 2.56 Å", "Voronoi_volume_A3": 11.5}, "guest_off_that_site_A": 2.88, "guest_to_neighbours_A": {"Si": [2.54, 2.56, 2.58, 2.59, 2.59, 2.63, 2.65, 2.67, 2.69, 2.71], "Co": [2.71, 2.76, 2.83, 2.84, 2.85]}, "guest_Voronoi_volume_A3": 12.6, "largest_move_of_the_host_A": 0.48, "guest_Bader_charge_e": 0.45, "guest_Hirshfeld_moment_muB": 0.01, "segregation_energy_eV": -1.26}}, {"form": "in place of Co, 1.4 Å from the plane", "such_places_per_nm2": 1.12, "r²SCAN": {"site_without_the_guest": {"neighbours": "8 Si at a mean 2.35 Å and 3 Co at a mean 3.41 Å", "Voronoi_volume_A3": 11.2}, "guest_off_that_site_A": 0.72, "guest_to_neighbours_A": {"Si": [2.44, 2.48, 2.49, 2.52, 2.56, 2.57, 2.85, 2.87, 2.91], "Co": [2.91, 3.12, 3.18, 3.2]}, "guest_Voronoi_volume_A3": 14.1, "largest_move_of_the_host_A": 0.8, "guest_Bader_charge_e": 0.2, "guest_Hirshfeld_moment_muB": 0.0, "segregation_energy_eV": -1.24}}, {"form": "in place of Co, 1.8 Å from the plane", "such_places_per_nm2": 1.12, "r²SCAN": {"site_without_the_guest": {"neighbours": "8 Si at a mean 2.37 Å", "Voronoi_volume_A3": 11.6}, "guest_off_that_site_A": 0.5, "guest_to_neighbours_A": {"Si": [2.37, 2.49, 2.5, 2.51, 2.52, 2.52, 2.79, 2.82, 2.93], "Co": [3.12, 3.14, 3.24]}, "guest_Voronoi_volume_A3": 14.0, "largest_move_of_the_host_A": 0.5, "guest_Bader_charge_e": 0.1, "guest_Hirshfeld_moment_muB": 0.0, "segregation_energy_eV": -1.14}}], "lowest_form": {"segregation_energy_eV": {"r²SCAN": -2.14, "PBEsol": -2.06, "RPBE": -1.93}, "agreement": "The methods agree on the sign. In r²SCAN, PBEsol and RPBE the boundary binds the guest. They span 0.21 eV, or 10% of the largest."}, "cohesion": {"method": "The cell is parted at a weak cut, though not the weakest, by 13 Å of vacuum, with a dipole correction, and relaxed. The change in the work of separation is the guest's energy on the faces less that in its lowest form at the boundary (Rice and Wang's measure), so a positive one strengthens it and a negative one embrittles it. This is ideal brittle parting, with no plasticity, and it matters only as far as the guest gathers there. r²SCAN relaxed 3 of the potential's forms on the faces.", "lab_check": "Too few measurements could be compared to pass or fail our changes to cohesion in conducting compounds. r²SCAN had the right sign for 0 of 2 guests that mechanical tests find to strengthen NiAl's boundaries, or for 2 of 2 with the guest left where the cut finds it. No other compound was checked.", "doubts": ["Some of these results are doubtful; see the notes after them."], "with_the_guest_in_its_lowest_form_on_or_just_under_either_face": {"form": "0.8 Å beneath the outermost plane of a face that ends in Co and Si, though open to the vacuum, with one Co site left empty on the other face", "r²SCAN": {"site_without_the_guest": {"neighbours": "5 Si at a mean 2.42 Å and 3 Co at a mean 2.84 Å"}, "guest_to_neighbours_A": {"Si": [2.43, 2.46, 2.51, 2.54, 2.57, 2.64, 2.65], "Co": [2.73, 2.74, 2.8, 2.86]}, "largest_move_of_the_host_A": 0.37, "guest_Bader_charge_e": 0.41, "guest_Hirshfeld_moment_muB": 0.2, "change_in_work_function_eV": -0.21, "segregation_energy_eV": -2.5}, "PBEsol": {"guest_Hirshfeld_moment_muB": 0.0}, "RPBE": {"guest_Hirshfeld_moment_muB": 0.0}, "change_in_work_of_separation_eV_per_guest": {"r²SCAN": -0.36, "PBEsol": -0.55, "RPBE": -0.34}, "at_this_coverage": {"r²SCAN": {"J_m2": -0.06, "percent_of_the_clean_work": -1.9}}, "agreement": "The methods agree on the sign. In r²SCAN, PBEsol and RPBE it lowers the work of this parting, which may not be the easiest. They span 0.21 eV, or 38% of the largest."}, "with_the_guest_left_where_that_cut_finds_it": "the same form", "notes_on_the_results": {"doubts": ["In r²SCAN and RPBE, on the faces, the cell without the guest is magnetic, which may be an artefact.", "So its faces are metastable, and the value of a guest that disturbs them is unsure by up to about 0.6 eV."]}}, "structure": {"about": "The lowest form at the boundary, relaxed in r²SCAN, in Å, from the guest outwards. The boundary is normal to z.", "cell": [[10.631, 0.0, 0.0], [0.0, 8.405, 0.0], [0.0, 0.0, 24.816]], "atoms": "Mo 0.00 0.00 0.00; Si 1.48 -1.40 1.40; Si -1.56 -1.37 1.41; Si 1.43 2.07 -0.35; Si -0.08 -2.49 -0.51; Si 1.77 -0.57 -1.74; Si -1.84 -0.33 -1.74; Si -1.53 2.12 -0.35; Co -2.71 0.35 0.50; Co 2.77 0.26 0.37; Si 1.40 1.14 2.18; Si -1.46 1.17 2.22; Co -0.02 -0.52 2.86; Co -0.03 2.69 1.26; Co -0.10 -1.71 -2.52; Si 1.36 2.30 -2.75; Si -1.50 2.37 -2.74; Si 1.40 -4.00 0.54; Si -1.53 -4.00 0.54; Si 3.32 -2.47 -1.48; Co -4.10 -0.12 -1.63; Co 2.68 0.61 -3.48; Si 3.95 -1.35 1.54; Si 3.92 2.14 -0.30; Si -4.07 -1.30 1.41; Si -4.05 1.97 -0.32; Co -2.69 0.66 -3.58; Si 4.23 0.03 -1.70; Si 1.26 -1.04 -4.30; Si -3.67 -2.37 -1.46; Co 2.61 -3.11 2.23; Si 1.27 -2.21 3.87; Si -1.37 -2.20 3.86; Si -1.37 -1.04 -4.33; Co -2.73 -3.08 2.20; Si 3.98 1.17 2.19; Si -4.05 1.18 2.21; Co 2.59 3.80 -1.44; Si 1.27 0.29 4.66; Si -1.36 0.29 4.65; Si 1.26 3.63 3.02; Si -1.36 3.65 3.02; Si 1.25 -3.51 -3.33; Co -2.80 3.90 -1.45; Si -1.39 -3.50 -3.32; Co 2.63 1.99 3.86; Co -2.73 2.02 3.89; Co -0.05 3.17 -4.22; Si 3.90 2.34 -2.73; Si -4.05 2.19 -2.71; Co 5.13 -1.89 -0.26; Si 3.96 -3.79 0.51; Si 1.29 1.45 -5.17; Si -1.36 1.47 -5.20; Si -4.11 -3.79 0.50; Si 3.95 -2.22 3.92; Si -4.06 -1.03 -4.30; Co -0.03 -0.21 -6.01; Si 3.92 -1.07 -4.44; Si -4.04 -2.21 3.90; Co -0.04 -3.90 4.68; Co 5.14 -1.92 -2.74; Co 5.27 2.88 1.28; Co 5.28 -0.49 3.12; Si 3.94 0.32 4.77; Si 3.98 3.66 3.07; Si -4.02 0.34 4.76; Si -4.07 3.67 3.06; Co 2.59 -1.38 5.55; Co -2.68 -1.36 5.55; Co 2.54 -2.78 -5.13; Si 1.30 2.83 5.56; Co -2.69 -2.76 -5.10; Si -1.37 2.84 5.56; Si 3.90 -3.62 -3.54; Co -0.06 1.12 6.33; Si -4.06 -3.62 -3.51; Si 3.94 1.44 -5.22; Si -4.04 1.46 -5.24; Si -1.36 -3.06 6.35; Si 1.30 -3.09 6.37; Si 1.27 -1.91 -6.85; Si -1.38 -1.90 -6.83; Si 1.24 3.96 -5.98; Si -1.36 3.99 -5.97; Si 1.23 -0.59 7.20; Si -1.34 -0.57 7.22; Si 3.94 2.83 5.61; Co 5.26 3.12 -4.29; Si -4.02 2.84 5.62; Co 2.59 2.30 -6.85; Co -2.69 2.32 -6.85; Si -1.38 0.61 -7.70; Si 1.27 0.62 -7.72; Co 5.27 -0.23 -6.04; Co 5.28 -3.90 4.76; Si 3.91 -1.93 -6.83; Si 3.95 -3.03 6.44; Si -4.01 -1.92 -6.83; Si -4.03 -3.02 6.42; Si 3.93 3.98 -6.02; Si 3.87 -0.51 7.24; Si -4.04 3.98 -6.00; Si -3.98 -0.50 7.25; Si 1.26 1.99 7.97; Si -1.34 1.98 8.04; Co 5.26 1.14 6.48; Co -0.05 -2.38 8.09; Co -0.05 -3.60 -7.68; Co 2.62 3.69 7.31; Co -2.64 3.72 7.30; Si 3.90 0.60 -7.69; Si -4.00 0.61 -7.68; Co 2.60 -1.09 -8.54; Co -2.71 -1.07 -8.55; Si -3.94 1.96 8.04; Si -1.36 3.14 -8.52; Si 1.27 3.13 -8.55; Co 2.41 0.30 8.91; Si 3.91 1.92 8.20; Co -2.60 0.31 8.98; Co -0.08 1.45 -9.43; Si -1.36 -2.74 -9.35; Si 1.26 -2.76 -9.37; Si -1.42 -1.55 9.64; Si 1.36 -1.57 9.65; Si 3.93 3.13 -8.54; Si -4.04 3.14 -8.51; Co 5.27 -2.12 8.17; Co 5.26 -3.59 -7.69; Si 1.31 -4.02 9.11; Si -1.33 -4.04 9.12; Co 0.03 2.55 9.83; Si 1.29 -0.23 -10.21; Si -1.43 -0.21 -10.26; Si -4.02 -3.83 8.89; Si 3.98 -3.83 8.91; Co -0.07 -0.01 10.50; Si 3.89 -1.21 9.72; Si 3.94 -2.75 -9.38; Si -4.04 -2.76 -9.37; Si -3.94 -1.39 9.71; Co 5.26 1.41 -9.32; Si 3.94 -0.27 -10.21; Si -4.06 -0.26 -10.22; Si -1.81 1.56 10.88; Si 1.75 1.41 10.92; Co -0.07 -1.89 -11.07; Co -2.67 3.99 -10.20; Co 2.61 3.98 -10.24; Co -5.23 2.82 9.67; Si 1.31 2.25 -11.05; Si -1.42 2.26 -11.09; Co 4.00 1.05 10.77; Si -4.30 0.90 10.75; Co 2.68 -2.96 10.98; Co -2.66 -2.90 11.01; Si -3.99 2.27 -10.87; Si 3.93 2.23 -11.00; Si -3.43 3.41 10.92; Si 3.61 3.33 10.95; Co 2.58 0.58 -11.90; Si 1.25 -1.07 12.09; Si -1.38 -1.04 12.09; Si 0.02 3.22 11.91; Co -2.84 0.66 -12.04; Co 5.27 -1.97 -11.15; Si 1.38 -3.48 -11.92; Si -1.44 -3.51 -11.91; Si 3.89 -1.05 12.10; Si -3.96 -1.24 12.12; Si 4.00 -3.70 -11.90; Si -4.04 -3.71 -11.89; Co -5.21 2.76 12.16"}, "notes_on_the_results": {"doubts": ["A form at the boundary that relaxed about 0.4 eV lower isn't counted, since in it the guest and another defect lie apart."]}, "run_times": ["relaxations with the learned potential PET-MAD, which propose the guest's sites, 3 runs (96 to 174 atoms): 198 to 570 s each on 16 vCPUs (AMD EPYC, Intel Xeon).", "r²SCAN relaxation, 18 runs (96 to 174 atoms): 70 to 661 s each on 8 vCPUs (AMD EPYC, AMD EPYC 9755, Intel Xeon).", "r²SCAN single point, with a search for lower electronic states, in the DFT code, 2 runs (96 atoms): 469 to 477 s each on 8 vCPUs (AMD EPYC).", "PBEsol stresses of the perfect crystal, for its lattice, in the DFT code (3 atoms): 6 s on 16 vCPUs (AMD EPYC).", "PBEsol single point, with a search for lower electronic states, in the DFT code, 2 runs (96 atoms): 176 to 405 s each on 8 vCPUs (AMD EPYC, Intel Xeon).", "RPBE stresses of the perfect crystal, for its lattice, in the DFT code (3 atoms): 6 s on 16 vCPUs (AMD EPYC).", "RPBE single point, with a search for lower electronic states, in the DFT code, 2 runs (96 atoms): 163 to 203 s each on 8 vCPUs (AMD EPYC).", "r²SCAN single point, with a search for lower electronic states, in the DFT code, 2 runs (174 atoms): 43 to 143 s each on one H200.", "r²SCAN single point, with a search for lower electronic states, in the DFT code, 5 runs (174 atoms): 834 to 1,241 s each on 16 vCPUs (AMD EPYC, AMD EPYC 9755).", "r²SCAN single point, with a search for lower electronic states, in the DFT code, in which at least one calculation stopped for want of memory, 2 runs (174 atoms): 1,146 to 1,406 s each on 16 vCPUs (AMD EPYC, Intel Xeon).", "r²SCAN single point, with a search for lower electronic states, in the DFT code, 3 runs (174 atoms): 59 to 154 s each on one H100.", "PBEsol single point, with a search for lower electronic states, in the DFT code, 4 runs (174 atoms): 22 to 48 s each on one H100.", "RPBE single point, with a search for lower electronic states, in the DFT code, 4 runs (174 atoms): 23 to 54 s each on one H100.", "r²SCAN relaxation (174 atoms): 28 s on one H200.", "r²SCAN relaxation, 3 runs (174 atoms): 920 to 1,425 s each on 16 vCPUs (AMD EPYC 9755, Intel Xeon, Intel Xeon 6975P-C).", "r²SCAN relaxation, 3 runs (174 atoms): 30 to 59 s each on one H100."]}